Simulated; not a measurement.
{"formula": "CoPdO2", "space_group": "R-3m", "property": "a first look at the mean thermal expansion and, from orthorhombic up, each axis's", "method": {"name": "quasi-harmonic phonons in a learned potential, starting from the crystal as relaxed in r²SCAN+U (U = 2.3 eV on Co)", "program": "the learned potential PET-OMAD", "settings": {"potential": "PET-OMAD"}, "run_in": "PET-OMAD", "by_quantity": ["bulk modulus: PET-OMAD, Reuss's bound at 300 K, on a structure that the potential relaxed and DFT didn't", "Grüneisen parameter: PET-OMAD, quasi-harmonic to first order, on a structure that the potential relaxed and DFT didn't, at 300 K", "heat capacity: PET-OMAD, quasi-harmonic to first order, at constant pressure, on a structure that the potential relaxed and DFT didn't, at 300 K", "linear thermal expansion: PET-OMAD, quasi-harmonic to first order, on a structure that the potential relaxed and DFT didn't, at 300 K; a mean over directions", "mean linear thermal expansion: PET-OMAD, quasi-harmonic to first order, on a structure that the potential relaxed and DFT didn't; a mean over directions"], "in_general": "The potential, not DFT, relaxes the crystal, whose phonons are calculated with it pulled and pushed. Grüneisen's relation gives the expansion, at the volume of 0 K. A potential's phonons can change erratically with strain. Which axis expands most is often wrong. The potential gives the forces and stresses. Our own scripts relax the crystal and take its compliance and force constants by finite differences, phonopy interpolates those, and the scripts sum over the modes.", "caveats": ["In our test PET-OMAD ranked the axes rightly for only 11 of 22 crystals. It leaves out electrons, spins, defects, melting and other changes of phase, and any anharmonicity beyond the modes' shift with strain.", "This first-order formula was chosen here over the full quasi-harmonic one because it matched measured expansions better, and this crystal may have been among those compared."]}, "caution": "Some of these results are doubtful; see the notes after them.", "structure": {"cell": {"a": 2.829, "c": 17.764}, "sites": [["Co", "3a", 0, 0, 0], ["Pd", "3b", 0, 0, 0.5], ["O", "6c", 0, 0, 0.3877]], "relaxed_in": "r²SCAN+U (U = 2.3 eV on Co)", "starting_structure": "a calculated one from the Materials Project"}, "values": {"mean_linear_thermal_expansion_at_300_K_by_a_learned_potential_in_10⁻⁶/K": 6.4, "mean_linear_thermal_expansion_from_300_to_1000_K_by_a_learned_potential_in_10⁻⁶/K": 8.0, "mean_Grüneisen_parameter_at_300_K_by_a_learned_potential": 1.37, "thermal_pressure_coefficient_at_300_K_by_a_learned_potential_in_MPa/K": 4.02, "Reuss_bulk_modulus_at_300_K_by_a_learned_potential_in_GPa": "209.2 (and 215.2 at 0 K without vibrations)", "heat_capacity_at_constant_pressure_at_300_K_by_a_learned_potential_in_J/(K·mol_of_atoms)": 18.1, "thermal_expansion_along_a_at_300_K_by_a_learned_potential_in_10⁻⁶/K": 7.1, "thermal_expansion_along_b_at_300_K_by_a_learned_potential_in_10⁻⁶/K": 7.1, "thermal_expansion_along_c_at_300_K_by_a_learned_potential_in_10⁻⁶/K": 5.0}, "notes_on_the_results": {"notes": ["Thermal expansion, quasi-harmonic to first order, in the learned potential PET-OMAD, which learned PBEsol. The potential itself relaxed the crystal, to 10.06 Å³ per atom, and every value here is for that structure, which DFT didn't relax. The phonons are on a dense mesh, with the crystal pulled and pushed a little. The axes are those of its cell in R-3m, with a = 2.81 and c = 17.62 Å. The values along them are very unsure: the length of our pulls alone can part two equivalent directions by 10 × 10⁻⁶/K, as it did when hcp Zr was treated as orthorhombic. In our test PET-OMAD ranked the axes rightly for only 11 of 22 crystals. It leaves out electrons, spins, defects, melting and other changes of phase, and any anharmonicity beyond the modes' shift with strain.", "At 300 K the mean linear coefficient is 6.4 × 10⁻⁶/K: 7.1 across c and 5.0 along c. The mean coefficient is 2.4 at 100 K, 4.8 at 200 K, 7.3 at 400 K, 7.8 at 500 K, 8.3 at 700 K, 8.5 at 1000 K and 8.7 at 1300 K, and averages 8.0 from 300 to 1000 K. The modes and the stiffness are kept as at 0 K, so a real crystal's coefficient usually rises further when hot.", "At 300 K the coefficient is the mean Grüneisen parameter, 1.37, times the heat capacity, 2.94 J/(K cm³), over three times the bulk modulus, 210.7 GPa by Reuss's bound, all at the volume that zero-point motion gives at 0 K. The first two multiply to the thermal pressure coefficient, by which the pressure rises at fixed volume: 4.02 MPa/K.", "The lower half of the modes, at 221 cm⁻¹ on average and with 49% of their kinetic energy on Pd, have a Grüneisen parameter of 1.35, and add 3.9 × 10⁻⁶/K to the mean coefficient. For the upper half (589 cm⁻¹, 89% on O) those are 1.41 and 2.5.", "If the cell were held, the thermal pressure would grow by 3.87 across c and 4.79 along c, in MPa/K. The compliances that turn that into strain, at the volume of 0 K, are S₁₁ + S₁₂ = 2.62, S₁₃ = −0.65 and S₃₃ = 2.08 per TPa.", "Zero-point motion changes the static crystal's volume by +0.76%, and warming to 300 K by a further +0.31%. That takes the bulk modulus from the static crystal's 215.2 GPa to 209.2. The heat capacity at 300 K is 17.9 J/(K·mol of atoms) at constant volume, and 18.1 at constant pressure."], "on_the_method": {"caveats": ["The phonons are on a dense mesh, with the crystal pulled and pushed a little. The axes are those of its cell in R-3m, with a = 2.81 and c = 17.62 Å. The values along them are very unsure: the length of our pulls alone can part two equivalent directions by 10 × 10⁻⁶/K, as it did when hcp Zr was treated as orthorhombic."]}}, "run_times": {"this_calculation": ["The learned potential PET-OMAD, relaxation (4 atoms): 12 s on 4 vCPUs (AMD EPYC).", "The learned potential PET-OMAD, relaxation, and quasi-harmonic phonons in supercells (4-atom unit cell): 54 s on 4 vCPUs (AMD EPYC).", "Together these used 4.4 vCPU-minutes."]}}